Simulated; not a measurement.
{"property": "core-level binding energies and their shifts (XPS)", "surface": "bare CoSi₂(111), ending in a Si–Co–Si trilayer", "species": "Pt(MeCp)Me3 (trimethyl(methylcyclopentadienyl)platinum), adsorbed whole. 1 of its C is bonded to 1 Si of the surface.", "structure_from": "r²SCAN+rVV10 in our DFT code relaxed it, after a search with a learned potential. It's the lowest structure found in which the adsorbate stays whole, and its reactions, which may lead lower, weren't searched for. In that functional it lies at -0.87 eV from the clean slab and the free adsorbate.", "series": ["Core levels after adsorption of Pt(MeCp)Me3 on bare silicides and aluminides, changing the compound"], "slab": "The slab was cut from the bulk crystal, with 3 Si–Co–Si trilayers. The lowest is held at the bulk's places. Here its cell has 54 Si, 27 Co, Pt, 9 C and 16 H in all, on 1.10 nm², which makes 0.91 of the added species per nm².", "definition": "A binding energy is the energy that takes one electron out of that atom's core shell, with the other electrons relaxed and the nuclei held, as in the main line of an X-ray photoelectron spectrum (XPS). It counts from the Fermi level. For a shift from a gas, the clean face's work function is added. A shift is this line less the other, so that a positive one is a higher binding energy. Its initial-state part is the change in the depth of the shell's Kohn–Sham level without a hole, and its final-state part is the rest, which is negative where the hole is better screened. Satellites, multiplets and vibrations are left out.", "method": "Plane-wave PAW DFT in VASP 6.6.1, in r²SCAN, RPBE and PBEsol, all on that one structure, with a cutoff of 450 eV, real-space projectors, Gaussian smearing of 0.15 eV, a shifted 3×3 mesh, and the Coulomb kernel cut off across the vacuum. The PAW files are Si_GW, Co, Pt, C and H. Each energy is the difference of two self-consistent total energies, with and without the hole (ΔSCF). The hole is spherical and has no spin, and the rest of the core is frozen. The runs have no spin. The electron goes to the Fermi level. Our own classical correction, for a charge and its mirror image with the calculated dipole, takes out the repulsion of the hole's periodic images. Charges are Bader's, from critic2, and count the hole's own. They're only a rough guide to a shift, since a hole makes its atom's basin swell, and the border between two atoms of one element moves easily. So a species' gain of Bader electrons overstates what the hole draws from the slab, most of all where its atom is bonded to the surface. A bond here is a distance within about 0.4 Å of the sum of two covalent radii.", "scale": "The calculation gives only differences, so each functional is made to match one measured line of each element, which no shift depends on: Pt 4f7/2 at 71.07 eV from the Fermi level in platinum (as given by NIST Technical Note 1289); C 1s at 290.84 eV in CH4 gas (as given by Wang and Chong, 2025); Si 2p3/2 at 107.1 eV in SiH4 gas (our estimate from the 107.3 eV that Ozaki et al., 2016 give for Si 2p, which we take for the doublet's centre); Co 2p3/2 at 778.06 eV from the Fermi level in CoTe₂ (as given by Shelke et al., 2025).", "known_errors": "Our lab check was on faces of metals, clean and with atoms or small molecules. r²SCAN missed 19 measured shifts of the substrate's own top atoms by 0.07 eV on average, or 20% of their mean size (RPBE by 0.06 eV and PBEsol by 0.06 eV), and by 0.1 at most, and had the right sign in 15 of the 15 of 0.2 eV or more. It missed 34 binding energies by 0.20 eV on average, or 0.05% (RPBE by 0.26 eV and PBEsol by 0.27 eV), and by 0.7 at most. In a change of those from one species or surface to another it missed by 0.29 eV, or 23% of the changes' mean size. That met our own marks. It had no case like this one, with such a species on this sort of substrate, so these values' errors may be larger. A transition metal's own line in a compound is less sure: r²SCAN missed 6 measured shifts of Ti, Cr, Fe and Co between gases by 0.45 eV on average, or 18% (HSE06 by 0.30 eV). The scale of Pt and Co is set in a metallic crystal, and carries over to other materials less well. On such scales r²SCAN's binding energies of gases were off from measurements by -0.1 to +0.1 eV for Sn, -1.2 to -0.3 eV for Ti, -1.1 to -0.3 eV for Cr, +0.3 to +0.4 eV for Fe and +0.2 to +0.9 eV for Co (at most 0.3%), and no other element was tested. A distance between such a line and another element's has that error too, and shifts between like compounds should be surer. On the molecules by which we chose the PAW files, r²SCAN's shifts differed on average from those of all-electron PySCF, whose whole core relaxes, by 0.03 eV for Pt (2%; 3 molecules; 0.05 eV in the final-state part alone), 0.05 eV for C (1%; 10 molecules; 0.03 eV in the final-state part alone), 0.18 eV for Si (7%; 6 molecules; 0.11 eV in the final-state part alone) and 0.04 eV for Co (5%; 2 molecules; 0.17 eV in the final-state part alone). In tests on Al, Cu or Ru, a line moved by 0.02 eV on average and 0.07 at most with the holes twice as far apart, at the same coverage (6 holes, in PBEsol); by 0.01 eV on average and 0.02 at most with a finer k-mesh (6 holes, in PBEsol); by 0.04 eV on average and 0.14 at most with a cutoff of 600 eV and exact projectors (6 holes, in r²SCAN). At the top of a tall species the holes' distance moved one by 0.11 eV. No thicker slab of a metal was tested. No shift of a surface species from a free molecule was checked against measurements, and such a one also has the error of the face's vacuum level. The lines are for this coverage, and include the field of the species in the other cells. In three PBEsol tests outside metals, a quarter of the coverage moved a line by 0.14 to 0.37 eV, or 14 to 27% of the species' change to the vacuum level. A line also depends on its structure: bonds 0.02 Å shorter moved one molecule's Hf 4f by 0.22 eV.", "substrate": {"about": "Its own lines are of a hole in a supercell of 81 atoms of the bulk crystal, at the slab's calculated lattice. The scales' crystals have lattices of their own, so even a pure metal's line can differ a little from the one that sets its scale.", "binding_energy_eV": {"Co 2p3/2": {"r²SCAN": 778.54, "RPBE": 778.61, "PBEsol": 778.59}, "Si 2p3/2": {"r²SCAN": 99.39, "RPBE": 99.5, "PBEsol": 99.58}}, "clean_face's_work_function_eV": {"r²SCAN": 5.29, "RPBE": 5.06, "PBEsol": 5.2}, "work_function_with_the_species_in_r²SCAN_eV": 3.87}, "lines": [{"line": "Pt 4f7/2", "atom": "Pt1", "which_is": "Pt in Pt(MeCp)Me3, bonded to 8 C", "atoms_like_it_with_itself": 1, "bond_lengths_ang": {"C": "2.05 to 2.45"}, "height_over_the_clean_face's_outermost_heavy_atom_ang": 4.5, "doubt": "The hole draws much of an electron from the slab, although it lies over 4 Å above the surface. That state may be weak in a spectrum, whose main line would then lie higher.", "binding_energy_eV": {"r²SCAN": 73.59, "RPBE": 73.36, "PBEsol": 73.25}, "shifts": [{"from": "free Pt(MeCp)Me3's Pt bonded to 8 C", "eV": {"r²SCAN": -0.11, "RPBE": -0.31, "PBEsol": -0.26}, "initial-state_part_in_r²SCAN_eV": 1.99, "final-state_part_in_r²SCAN_eV": -2.1}], "in_r²SCAN": {"bader_charge_without_and_with_the_hole_e": [0.48, 0.43], "species'_gain_of_bader_electrons_with_the_hole": 0.78, "correction_for_the_hole's_images_already_included_eV": -0.02}}, {"line": "C 1s", "atom": "C2", "which_is": "C in Pt(MeCp)Me3, bonded to H, 2 C and Pt, and to Si of the surface", "atoms_like_it_with_itself": 1, "bond_lengths_ang": {"H": [1.09], "C": [1.46, 1.47], "Pt": [2.45], "surface Si": [2.2]}, "height_over_the_clean_face's_outermost_heavy_atom_ang": 2.1, "binding_energy_eV": {"r²SCAN": 284.82, "RPBE": 284.83, "PBEsol": 284.9}, "shifts": [{"from": "free Pt(MeCp)Me3's C bonded to H, 2 C and Pt (the one at 290.27 eV in r²SCAN, 1.41, 1.43 and 2.33 Å from its heavy neighbours)", "eV": {"r²SCAN": -0.15, "RPBE": -0.31, "PBEsol": -0.28}, "initial-state_part_in_r²SCAN_eV": 1.83, "final-state_part_in_r²SCAN_eV": -1.98}], "in_r²SCAN": {"bader_charge_without_and_with_the_hole_e": [-0.39, -1.3], "species'_gain_of_bader_electrons_with_the_hole": 0.61, "correction_for_the_hole's_images_already_included_eV": -0.02}}, {"line": "C 1s", "atom": "C3", "which_is": "C in Pt(MeCp)Me3, bonded to H, 2 C and Pt", "atoms_like_it_with_itself": 3, "bond_lengths_ang": {"H": [1.08], "C": [1.4, 1.47], "Pt": [2.32]}, "height_over_the_clean_face's_outermost_heavy_atom_ang": 2.6, "binding_energy_eV": {"r²SCAN": 284.59, "RPBE": 284.59, "PBEsol": 284.69}, "shifts": [{"from": "free Pt(MeCp)Me3's C bonded to H, 2 C and Pt (the one at 289.97 eV in r²SCAN, 1.43, 1.43 and 2.33 Å from its heavy neighbours)", "eV": {"r²SCAN": -0.08, "RPBE": -0.26, "PBEsol": -0.21}, "initial-state_part_in_r²SCAN_eV": 1.97, "final-state_part_in_r²SCAN_eV": -2.05}], "in_r²SCAN": {"bader_charge_without_and_with_the_hole_e": [-0.13, -1.23], "species'_gain_of_bader_electrons_with_the_hole": 0.65, "range_of_the_like_atoms'_initial-state_shifts_from_this_one_eV": [-0.05, 0.18], "correction_for_the_hole's_images_already_included_eV": -0.02}}, {"line": "C 1s", "atom": "C4", "which_is": "C in Pt(MeCp)Me3, bonded to 3 C and Pt", "atoms_like_it_with_itself": 1, "bond_lengths_ang": {"C": [1.4, 1.45, 1.49], "Pt": [2.36]}, "height_over_the_clean_face's_outermost_heavy_atom_ang": 3.1, "binding_energy_eV": {"r²SCAN": 285.09, "RPBE": 285.06, "PBEsol": 285.19}, "shifts": [{"from": "free Pt(MeCp)Me3's C bonded to 3 C and Pt", "eV": {"r²SCAN": -0.16, "RPBE": -0.33, "PBEsol": -0.29}, "initial-state_part_in_r²SCAN_eV": 1.7, "final-state_part_in_r²SCAN_eV": -1.86}], "in_r²SCAN": {"bader_charge_without_and_with_the_hole_e": [-0.1, -1.2], "species'_gain_of_bader_electrons_with_the_hole": 0.58, "correction_for_the_hole's_images_already_included_eV": -0.04}}, {"line": "C 1s", "atom": "C5", "which_is": "C in Pt(MeCp)Me3, bonded to 3 H and Pt", "atoms_like_it_with_itself": 2, "bond_lengths_ang": {"H": [1.09, 1.09, 1.09], "Pt": [2.05]}, "height_over_the_clean_face's_outermost_heavy_atom_ang": 5.5, "doubt": "The hole draws much of an electron from the slab, although it lies over 4 Å above the surface. That state may be weak in a spectrum, whose main line would then lie higher.", "binding_energy_eV": {"r²SCAN": 284.28, "RPBE": 284.32, "PBEsol": 284.32}, "shifts": [{"from": "free Pt(MeCp)Me3's C bonded to 3 H and Pt", "eV": {"r²SCAN": 0.31, "RPBE": 0.14, "PBEsol": 0.16}, "initial-state_part_in_r²SCAN_eV": 1.79, "final-state_part_in_r²SCAN_eV": -1.48}], "in_r²SCAN": {"bader_charge_without_and_with_the_hole_e": [-0.1, -1.04], "species'_gain_of_bader_electrons_with_the_hole": 0.63, "range_of_the_like_atoms'_initial-state_shifts_from_this_one_eV": [0.0, 0.07], "correction_for_the_hole's_images_already_included_eV": -0.12}}, {"line": "C 1s", "atom": "C6", "which_is": "C in Pt(MeCp)Me3, bonded to 3 H and Pt", "atoms_like_it_with_itself": 1, "bond_lengths_ang": {"H": [1.09, 1.09, 1.09], "Pt": [2.05]}, "height_over_the_clean_face's_outermost_heavy_atom_ang": 6.3, "doubt": "The hole draws much of an electron from the slab, although it lies over 4 Å above the surface. That state may be weak in a spectrum, whose main line would then lie higher.", "binding_energy_eV": {"r²SCAN": 284.21, "RPBE": 284.21, "PBEsol": 284.25}, "shifts": [{"from": "free Pt(MeCp)Me3's C bonded to 3 H and Pt", "eV": {"r²SCAN": 0.19, "RPBE": -0.03, "PBEsol": 0.03}, "initial-state_part_in_r²SCAN_eV": 2.22, "final-state_part_in_r²SCAN_eV": -2.03}], "in_r²SCAN": {"bader_charge_without_and_with_the_hole_e": [-0.04, -1.05], "species'_gain_of_bader_electrons_with_the_hole": 0.79, "correction_for_the_hole's_images_already_included_eV": -0.09}}, {"line": "C 1s", "atom": "C7", "which_is": "C in Pt(MeCp)Me3, bonded to 3 H and C", "atoms_like_it_with_itself": 1, "bond_lengths_ang": {"H": [1.09, 1.09, 1.1], "C": [1.49]}, "height_over_the_clean_face's_outermost_heavy_atom_ang": 3.5, "binding_energy_eV": {"r²SCAN": 285.24, "RPBE": 285.26, "PBEsol": 285.21}, "shifts": [{"from": "free Pt(MeCp)Me3's C bonded to 3 H and C", "eV": {"r²SCAN": -0.28, "RPBE": -0.42, "PBEsol": -0.4}, "initial-state_part_in_r²SCAN_eV": 1.31, "final-state_part_in_r²SCAN_eV": -1.59}], "in_r²SCAN": {"bader_charge_without_and_with_the_hole_e": [0.03, -1.14], "species'_gain_of_bader_electrons_with_the_hole": 0.43, "correction_for_the_hole's_images_already_included_eV": -0.07}}, {"line": "Si 2p3/2", "atom": "Si8", "which_is": "surface Si bonded to 3 Co and 3 Si, and to C of the species", "atoms_like_it_with_itself": 1, "bond_lengths_ang": {"Co": [2.27, 2.28, 2.29], "Si": [2.57, 2.58, 2.59], "species C": [2.2]}, "height_over_the_clean_face's_outermost_heavy_atom_ang": -0.1, "binding_energy_eV": {"r²SCAN": 99.15, "RPBE": 99.25, "PBEsol": 99.36}, "shifts": [{"from": "the substrate's own line", "eV": {"r²SCAN": -0.23, "RPBE": -0.24, "PBEsol": -0.21}, "initial-state_part_in_r²SCAN_eV": -0.04, "final-state_part_in_r²SCAN_eV": -0.19}], "in_r²SCAN": {"bader_charge_without_and_with_the_hole_e": [0.69, -0.22], "correction_for_the_hole's_images_already_included_eV": 0.0}}], "agreement_of_the_functionals": {"shifts_whose_sign_they_agree_on": 6, "shifts_whose_sign_they_disagree_on": 0, "other_shifts_within_0.1_eV_of_zero_in_one_or_more": 2, "their_mean_span": "0.16 eV, or 83% of the shifts' mean size"}, "clean_face's_top_atoms'_binding_energies_in_r²SCAN_eV": ["Si bonded to 3 Co and 3 Si, 0.0 Å deep: 98.54", "Si bonded to 4 Co and 3 Si, 1.4 Å deep: 99.23", "Si bonded to 4 Co, 2.9 Å deep: 99.33"], "structure": {"about": "In Å, with z along the outward normal. The atoms with lines are numbered, and the rest of the species and the slab's nearest atoms follow.", "cell_ang": [[11.259, 0.0, 0.0], [-5.629, 9.75, 0.0], [0.0, 0.0, 25.0]], "atoms": ["Pt1 0.00 0.00 0.00", "C2 -0.30 -0.08 -2.43", "C3 0.16 1.23 -1.96", "C4 1.47 1.11 -1.48", "C5 -0.64 -1.68 0.99", "C6 1.00 0.45 1.73", "C7 2.40 2.21 -1.10", "Si8 -0.11 -0.02 -4.62", "C 1.81 -0.30 -1.48", "C 0.72 -1.02 -1.97", "H -0.37 2.16 -2.11", "H 2.94 1.98 -0.18", "H 1.86 3.15 -0.97", "H 3.14 2.36 -1.89", "H 2.76 -0.71 -1.18", "H 0.66 -2.09 -2.08", "H -1.36 -0.35 -2.47", "H 1.87 -0.19 1.78", "H 0.37 0.29 2.60", "H 1.29 1.50 1.67", "H 0.18 -2.40 1.05", "H -1.45 -2.12 0.39", "H -1.01 -1.46 1.99", "C -1.56 1.01 0.86", "H -2.40 0.95 0.16", "H -1.85 0.58 1.82", "H -1.28 2.05 1.01", "Co 1.77 1.06 -5.29", "Co -2.00 1.07 -5.30", "Co -0.11 -2.21 -5.31", "Si -2.00 -1.11 -5.99", "Si -0.11 2.16 -6.00", "Si 1.78 -1.12 -5.99", "Si 1.77 -3.28 -4.61", "Si -2.00 3.23 -4.58", "Si 1.76 3.22 -4.59", "Si -3.87 -0.01 -4.57", "Si 3.63 -0.02 -4.57"]}, "run_times": ["the ground state of a slab in VASP, in PBEsol and then RPBE and then r²SCAN (107 atoms): 1,970 s on 16 vCPUs (AMD EPYC).", "a core hole of a slab in VASP, in PBEsol and then RPBE and then r²SCAN, 8 runs (107 atoms): 1,559 to 2,961 s each on 16 vCPUs (AMD EPYC, Intel Xeon)."]}